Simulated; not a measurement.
{"material": "Cr(110) on LaAlO₃(10−14) (rhombohedral perovskite structure)", "family": "metal films on oxides and halides", "design": {"metal": "Cr(110)", "substrate": "LaAlO3(10-14)"}, "interface": "Cr(110) on LaAlO₃(10−14) (rhombohedral perovskite structure)", "metal_structure": "bcc", "model": "A clean film on a clean face, at 0 K. It is strained to a common cell with at least six of its atoms to a layer, and never to a smaller one or a multiple of that, even where the two lattices match, so it usually meets the face at many different sites. The work of adhesion is the work to part them, or twice the metal's surface energy if that is less. The contact angle follows from it by the Young–Dupré equation.", "method": "r²SCAN+rVV10 with PAW at 450 eV, in our DFT code. The learned potential PET-MAD searched for the face's reconstruction and the film's placing, and DFT relaxed the lowest that it found, with the ceramic's lower half held and the film's outer layers rigid. There is no dipole correction. Each material's crystal and surface energy, and an insulator's band edges, were calculated once beforehand, and aren't among this design's timed runs.", "check_against_measurements": {"summary": "The work of adhesion was compared with published wetting, mostly read at second hand (Harding 1970, Ogino 1973, Li 1992, Gladkikh 2015, and others). Nearly all is of liquid drops, whose works were divided by 0.78, the median ratio of the liquids' measured tensions to the calculated surface energies. On 46 pairs, changes were 0.73 J/m² off, against 0.84 for predicting none, but changes of substrate alone were no better than predicting none, and Fe, Co and Ni on silica came out about 1 J/m² too low. So the least change is supported only for a change of metal. A single contact angle, fitted to all pairs, does better, at 0.60. Pairs that reacted in the laboratory were left out, though some are allowed here, such as Ti on MgO. The angle was not scored, and the height and the barrier are unchecked. Three pairs that were found later, on Y₂O₃ and BaTiO₃, were missed by 0.4 to 0.6 J/m², and leave those figures nearly as they are. Only 16 of the listed crystals were compared, so the rest are unchecked, as are films of Sb, Bi and compounds.", "properties": {"work of adhesion": {"bar": "missed, with an error in a change of 0.73 J/m² where at most 0.45 was allowed, and 73% of signs right where 80% were needed", "least_change_taken_as_resolved": "0.8 J/m²"}}, "failed": {"a work of adhesion's change between two substrates": "an error in a change of 0.68 J/m², against a bar of 0.45 and 0.60 for predicting no change"}}, "known_limit": "The work to part is the strained film's, while the metal's surface energy is the unstrained one. The contact angle, the cap on the work of adhesion and any interface energy therefore mix the two, and may be biased where the strain changes the film's area by over 5%, as it does in this cell. The size of that bias wasn't calculated.", "warnings": ["This method makes chromium far too magnetic, with 2.4 to 2.8 μB inside test films and a lattice constant of 2.945 Å in our DFT code, and 2.7 μB and 2.950 Å for the crystal in VASP, against a measured 0.62 μB and 2.884 Å (as quoted by Harris-Lee et al. 2021, arXiv:2103.02532). Held nonmagnetic, in cells of other strains, its surface energy was a quarter higher, and its work to part about 0.1 J/m² higher on three oxides and 1.0 higher on one nitride. So its values needn't be real chromium's.", "The pair was screened for reactions by a potential with no spin, which can miss this metal's."], "caution": "Some of these results are doubtful; see the notes after them.", "work_of_adhesion_J_per_m2": 1.9, "work_to_part_J_per_m2": 1.9, "work_to_part_before_sides_relax_J_per_m2": 2.72, "work_to_part_by_PET_MAD_J_per_m2": 1.88, "given_back_as_sides_relax_J_per_m2": {"film": 0.09, "ceramic": 0.73}, "contact_angle_degrees": 113, "metal_surface_energy_J_per_m2": 3.13, "ceramic_surface_energy_mean_of_both_faces_J_per_m2": 1.85, "first_layer_above_highest_ceramic_atom_angstrom": 1.48, "first_layer_to_nearest_ceramic_atom": {"Cr–O": {"least_angstrom": 2.0, "mean_angstrom": 2.19, "film_atoms": 6, "film_atoms_near_the_least": 5, "near_means_within_angstrom": 0.35}, "Cr–La": {"least_angstrom": 3.12, "mean_angstrom": 3.37, "film_atoms": 6, "film_atoms_near_the_least": 4, "near_means_within_angstrom": 0.35}, "Cr–Al": {"least_angstrom": 2.86, "mean_angstrom": 3.36, "film_atoms": 6, "film_atoms_near_the_least": 2, "near_means_within_angstrom": 0.35}}, "in_the_top_angstrom_of_a_cell_of_the_bare_face": "4 O and 2 La", "area_angstrom2": 40.5, "film_principal_strains": [0.0494, 0.0485], "angle_as_laid_between_film_shortest_in_plane_bond_and_face_shortest_repeat_degrees": 0.0, "k_mesh": [5, 4, 1], "electron_barrier_with_HSE06_edges_eV": 1.05, "ceramic_HSE06_gap_on_its_mesh_eV": 5.29, "barrier_range_over_the_middle_atoms_eV": 0.27, "barrier_definition": "The bulk's HSE06 conduction edge, lined up on the electrostatic potential at the slab's middle atoms, less the slab's r²SCAN+rVV10 Fermi level. The range is the span of those atoms' line-ups. That span is between single sites of a thin, relaxed slab, and isn't the mean's error. In 173 test designs the innermost atoms alone moved the mean by at most about 0.25 eV.", "bulk_HSE06_and_r2SCAN_edges_seconds_on_16_CPUs": 36, "crystals": ["LaAlO₃ is indexed in R-3c, with a = 5.353 Å, c = 13.077 Å, as DFT relaxed it. It started from the Crystallography Open Database's entry 1521190, which PET-MAD relaxed first."], "structure_relaxed_by_PET_MAD": {"cell_angstrom": [[-3.093, 4.37, 0.0], [-6.174, -4.37, 0.0], [0.0, 0.0, 28.435]], "elements": ["O", "O", "La", "Al", "Al", "La", "O", "O", "O", "O", "O", "O", "La", "La", "Al", "Al", "O", "O", "O", "O", "O", "O", "La", "La", "Al", "Al", "O", "O", "O", "O", "O", "O", "La", "Al", "La", "Al", "O", "O", "O", "O", "Cr", "Cr", "Cr", "Cr", "Cr", "Cr", "Cr", "Cr", "Cr", "Cr", "Cr", "Cr", "Cr", "Cr", "Cr", "Cr", "Cr", "Cr", "Cr", "Cr", "Cr", "Cr", "Cr", "Cr"], "positions_angstrom": [[-5.192, 0.827, 5.5], [-7.125, -2.988, 5.5], [-6.18, -1.087, 6.442], [-6.291, -4.184, 6.59], [-6.043, 2.012, 6.59], [-3.085, 1.086, 6.442], [-7.694, 1.06, 6.476], [-1.564, -1.055, 6.476], [-3.945, -1.035, 7.612], [-2.294, 3.178, 7.612], [-5.43, 1.244, 8.087], [-6.812, -3.35, 8.087], [-1.53, -1.082, 9.212], [-7.708, 1.101, 9.212], [-4.616, 0.005, 9.183], [-7.71, -2.17, 9.183], [-3.015, 1.014, 9.175], [-6.226, -0.996, 9.175], [-2.43, 3.291, 10.459], [-3.884, -1.201, 10.459], [-5.257, 1.106, 10.608], [-6.884, -3.141, 10.608], [-6.147, -1.073, 11.853], [-3.063, 1.119, 11.828], [-6.148, -4.346, 11.852], [-6.161, 2.192, 11.851], [-7.64, 1.021, 11.88], [-1.583, -0.992, 11.866], [-3.921, -1.071, 13.138], [-2.299, 3.216, 13.131], [-6.82, -3.3, 13.345], [-5.402, 1.199, 13.338], [-1.516, -1.061, 14.42], [-4.576, 0.013, 14.549], [-7.683, 1.112, 14.49], [-7.724, -2.165, 14.554], [-3.03, 1.061, 14.44], [-6.185, -1.026, 14.482], [-8.649, -1.004, 15.833], [-3.691, -1.184, 15.824], [-6.094, 1.714, 17.123], [-5.353, 4.401, 17.215], [-10.389, 2.869, 17.2], [-8.117, 3.694, 17.202], [-3.87, 2.212, 17.213], [-9.299, 0.527, 17.119], [-8.452, 2.188, 18.976], [-7.473, 5.053, 18.988], [-9.518, -0.721, 19.01], [-5.882, 2.955, 19.005], [-11.027, 1.531, 18.986], [-6.951, 0.037, 18.978], [-6.418, 1.474, 20.853], [-5.39, 4.387, 20.853], [-10.537, 2.93, 20.853], [-7.964, 3.659, 20.853], [-3.844, 2.202, 20.853], [-8.991, 0.746, 20.853], [-8.477, 2.202, 22.935], [-7.45, 5.115, 22.935], [-9.504, -0.711, 22.935], [-5.904, 2.93, 22.935], [-11.051, 1.474, 22.935], [-6.931, 0.017, 22.935]]}, "structure_relaxed_by_DFT": {"cell_angstrom": [[-3.093, 4.37, 0.0], [-6.174, -4.37, 0.0], [0.0, 0.0, 28.435]], "elements": ["O", "O", "La", "Al", "Al", "La", "O", "O", "O", "O", "O", "O", "La", "La", "Al", "Al", "O", "O", "O", "O", "O", "O", "La", "La", "Al", "Al", "O", "O", "O", "O", "O", "O", "La", "Al", "La", "Al", "O", "O", "O", "O", "Cr", "Cr", "Cr", "Cr", "Cr", "Cr", "Cr", "Cr", "Cr", "Cr", "Cr", "Cr", "Cr", "Cr", "Cr", "Cr", "Cr", "Cr", "Cr", "Cr", "Cr", "Cr", "Cr", "Cr"], "positions_angstrom": [[-5.192, 0.827, 5.5], [-7.125, -2.988, 5.5], [-6.18, -1.087, 6.442], [-6.291, -4.184, 6.59], [-6.043, 2.012, 6.59], [-3.085, 1.086, 6.442], [-7.694, 1.06, 6.476], [-1.564, -1.055, 6.476], [-3.945, -1.035, 7.612], [-2.294, 3.178, 7.612], [-5.43, 1.244, 8.087], [-6.812, -3.35, 8.087], [-1.53, -1.082, 9.212], [-7.708, 1.101, 9.212], [-4.616, 0.005, 9.183], [-7.71, -2.17, 9.183], [-3.015, 1.014, 9.175], [-6.226, -0.996, 9.175], [-2.43, 3.291, 10.459], [-3.884, -1.201, 10.459], [-5.257, 1.106, 10.608], [-6.884, -3.141, 10.608], [-6.15, -1.078, 11.86], [-3.067, 1.112, 11.865], [-6.159, -4.352, 11.862], [-6.149, 2.2, 11.861], [-7.635, 1.015, 11.868], [-1.59, -0.979, 11.841], [-3.916, -1.048, 13.103], [-2.316, 3.194, 13.102], [-6.823, -3.32, 13.349], [-5.384, 1.237, 13.345], [-1.519, -1.06, 14.501], [-4.574, -0.028, 14.517], [-7.682, 1.106, 14.482], [-7.731, -2.122, 14.518], [-3.026, 1.058, 14.474], [-6.196, -1.011, 14.377], [-8.609, -0.983, 15.81], [-3.733, -1.202, 15.797], [-6.31, 1.614, 17.237], [-5.435, 4.358, 17.342], [-10.445, 2.865, 17.281], [-8.05, 3.728, 17.281], [-3.792, 2.254, 17.335], [-9.086, 0.619, 17.235], [-8.467, 2.194, 19.307], [-7.468, 5.125, 19.334], [-9.492, -0.706, 19.369], [-5.907, 2.934, 19.368], [-11.026, 1.475, 19.335], [-6.933, 0.035, 19.306], [-6.413, 1.479, 21.393], [-5.386, 4.392, 21.393], [-10.533, 2.935, 21.393], [-7.959, 3.664, 21.393], [-3.84, 2.207, 21.393], [-8.986, 0.751, 21.393], [-8.473, 2.207, 23.476], [-7.446, 5.12, 23.476], [-9.5, -0.706, 23.476], [-5.9, 2.935, 23.476], [-11.046, 1.479, 23.476], [-6.927, 0.022, 23.476]]}, "notes_on_the_results": {"warnings": ["The ceramic's top, from which the height is taken, is at its highest O, and 0.24 Å above the bare face's. Of the atoms in its outer 1 Å, 2 of 4 O have risen by 0.23 to 0.24 Å, 2 of 4 O have sunk by 0.11 to 0.21 Å and 2 of 2 La have sunk by 0.12 to 0.14 Å."]}, "run_times": ["search of a film's placings with PET-MAD (64 atoms): 75 s on 16 vCPUs (AMD EPYC).", "r²SCAN+rVV10 relaxation of a slab in our DFT code, 5 runs (24 to 64 atoms): 30 to 805 s each on 16 vCPUs (AMD EPYC, Intel Xeon).", "r²SCAN+rVV10 levels of a slab in our DFT code (64 atoms): 96 s on 16 vCPUs (AMD EPYC)."]}